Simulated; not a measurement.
{"formula": "GdCoTeO6", "space_group": "P-31c", "property": "effective masses", "method": {"name": "r²SCAN+U without spin–orbit coupling or phonons, as the bare bands' conductivity masses, averaged over each edge's carriers at 300 K", "program": "The DFT code and BoltzTraP2 26.3.1"}, "notes": ["A carrier's mass is the harmonic mean over directions.", "The distance to the next band is the least at one k-point, among the states within 0.1 eV of the edge.", "A density-of-states mass is that of one band with both spins which would hold as many carriers.", "The moments are held in their order, which a real crystal may have lost at 300 K. Another order, even of nearly the same energy, can halve or double a heavy mass.", "These masses can depend strongly on the U, and with the same U two codes differed by a quarter in one of our tests. Real carriers in such a crystal may hop as small polarons, which are left out.", "Coordinates of k are in the reciprocal axes of the conventional cell.", "The remaining notes are on the crystal's structure and ground state.", "In our tests on oxides, the gap in r²SCAN with a U missed measured ones by 0.5 eV on average, and was about as often too wide as too narrow.", "r²SCAN+U can choose the wrong magnetic order, or give one to a crystal that really has none."], "caution": "Some of these results are doubtful; see the notes after them.", "structure": {"cell": {"a": 5.02, "c": 9.998}, "sites": [["Gd", "2b", 0, 0, 0], ["Co", "2c", "1/3", "2/3", 0.25], ["Te", "2d", "2/3", "1/3", 0.25], ["O", "12i", 0.0021, 0.3672, 0.1434]], "relaxed_in": "r²SCAN+U (U = 2.3 eV on Co)", "starting_structure": "a guess, made by putting other elements into another crystal's structure, and relaxing or resizing it with learned potentials"}, "values": {"electron_mass_mₑ": 5.4, "electron_masses_by_direction_mₑ": {"in the ab plane": 4.7, "along c": 7.7}, "electron_density_of_states_mass_mₑ": 9.7, "effective_density_of_conduction_states_at_300_K_per_cm3": 7.5e+20, "conduction_bottom_at": "near k = (0.25, 0.25, 0.4)", "distance_to_the_next_conduction_band_of_its_spin_eV": 0.0, "distance_to_the_conduction_bottom_of_the_other_spin_eV": 0.04, "hole_mass_mₑ": 7.8, "hole_masses_by_direction_mₑ": {"in the ab plane": 8.3, "along c": 7.0}, "hole_density_of_states_mass_mₑ": 14, "effective_density_of_valence_states_at_300_K_per_cm3": 1.2e+21, "valence_top_at": "M", "distance_to_the_next_valence_band_of_its_spin_eV": 0.0, "distance_to_the_valence_top_of_the_other_spin_eV": 0.03}, "ground_state": {"method": "r²SCAN+U", "program": "dft", "energy_above_hull_meV_per_atom": 0, "magnetic_order": "ferromagnetic", "kind_of_order_is_decided_in_this_method": false}, "notes_on_the_results": {"notes": ["The remaining notes are on the crystal's structure and ground state.", "The magnetic order is undecided, since the lowest states are too close to rank with confidence.", "The gap depends on the order: in r²SCAN+U and on the same k-points, another state, with opposed spins and no net moment, has a gap that is 0.05 eV wider."], "on_the_method": {"known_error": "We have no test on magnets or on bands as narrow as its electrons' and holes', whose masses depend strongly on the functional and the U, and whose real carriers often hop as small polarons."}}, "run_times": {"this_property": ["r²SCAN+U single point with band energies, 6 runs (18 atoms, 256 k-points, spin-polarised): from 14 s (bands at 40 k-points) to 69 s (bands at 320 k-points) on 16 vCPUs (Intel Xeon), summing to 3.9 min.", "BoltzTraP2, band interpolation and Boltzmann transport (18 atoms, 18 bands, 251 irreducible k-points): 14 s on 4 vCPUs (AMD EPYC).", "Together these used 63 vCPU-minutes."]}}